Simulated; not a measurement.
{"formula": "MoO2(NO3)2", "space_group": "P2_1/c", "property": "surface energy and band edges", "of": {"face": "(0 0 1)", "termination": "O, with N at 0.80 Å beneath it as cut"}, "method": {"name": "r²SCAN+rVV10 on a slab, with HSE06 for the band edges that are marked so", "program": "dft", "known_error": "In our tests on ten faces, ionisation energies were on average 0.4 eV off in HSE06 and 0.8 in r²SCAN, and up to 1.1 and 1.7 too low (MgO), and seven faces' affinities 0.3 and 0.4 eV off on average, and up to 0.9 and 1.2; the surface energy is untested."}, "notes": ["Layers, chains or molecules can stay where the learned potential left them, with forces under the limit, so the outer atoms' moves are unsure.", "The cut isn't flat, but goes round some atoms.", "The cut breaks no bond between nearest neighbours.", "The slab is bare and stoichiometric. A learned potential (PET-OMat) chose its cut and starting positions, from which r²SCAN+rVV10 relaxed it, with its middle held. A reconstruction may have been missed.", "The remaining notes are on the crystal's structure and ground state.", "In a wide-gap oxide of Ti, V, Nb, Ta, Mo or W, the gap in r²SCAN+rVV10 is typically 0 to 15% below the measured edge of absorption, by our tests."], "structure": {"cell": {"a": 8.293, "b": 5.155, "c": 14.61, "beta": 111.8}, "sites": [["Mo", "4e", 0.0618, 0.141, 0.1714], ["N", "4e", 0.2234, 0.6689, 0.9571], ["N", "4e", 0.3541, 0.1283, 0.7736], ["O", "4e", 0.022, 0.6282, 0.733], ["O", "4e", 0.0757, 0.5519, 0.9286], ["O", "4e", 0.1359, 0.0098, 0.0898], ["O", "4e", 0.2092, 0.6103, 0.4113], ["O", "4e", 0.2403, 0.0321, 0.695], ["O", "4e", 0.3037, 0.149, 0.2947], ["O", "4e", 0.3536, 0.5878, 0.0159], ["O", "4e", 0.4872, 0.0265, 0.821]], "relaxed_in": "r²SCAN+rVV10", "starting_structure": "a calculated one from the Materials Project", "slab": {"atoms": 88, "thickness_A": 27.1, "surface_cell": {"a": 5.16, "b": 8.29, "gamma": 90.0}}}, "values": {"surface_energy_J_per_m2": 0.12, "ionisation_energy_eV": 8.63, "electron_affinity_eV": 5.43, "ionisation_energy_hse06_eV": 9.45, "electron_affinity_hse06_eV": 5.12, "gap_at_face_eV": 3.2, "tensile_surface_stress_averaged_over_directions_N_per_m": 0.0, "outer_atoms_move_out_from_slab_middle_A": {"O": -0.12}}, "ground_state": {"method": "r²SCAN+rVV10", "program": "dft", "energy_above_hull_meV_per_atom": 0, "magnetic_order": "none"}, "run_times": {"this_property": ["The learned potential PET-OMat, first guess at the structure, which DFT may not use (44 atoms): 26 s on 4 vCPUs (AMD EPYC).", "The learned potential PET-OMat, screening and relaxations of candidate slabs, 4 runs: from 2.9 min (at most 128 atoms, 1 face) to 16 min (at most 200 atoms, 8 faces) on 16 vCPUs (AMD EPYC), summing to 30 min.", "r²SCAN+rVV10 relaxation in a fixed cell, 6 runs (8 k-points, cell with vacuum): from 24 s (44 atoms, 6 steps) to 2.8 min (132 atoms, 14 steps) on 16 vCPUs (AMD EPYC), summing to 7.4 min.", "r²SCAN+rVV10 single point, 12 runs: from 9 s (44 atoms, 24 k-points) to 67 s (132 atoms, 8 k-points, cell with vacuum) on 16 vCPUs (AMD EPYC), summing to 4.7 min.", "r²SCAN+rVV10 single point with band energies, 4 runs: from 8 s (44 atoms, 12 k-points, bands at 1 k-point) to 2.1 min (132 atoms, 8 k-points, bands at 22 k-points, cell with vacuum) on 16 vCPUs (AMD EPYC), summing to 5.1 min.", "HSE06 single point with band energies (44 atoms, 12 k-points, bands at 3 k-points): 38 s on 16 vCPUs (AMD EPYC).", "HSE06 single point, 3 runs (cell with vacuum): from 32 s (44 atoms, 6 k-points) to 90 s (88 atoms, 3 k-points) on 16 vCPUs (AMD EPYC), summing to 3.2 min.", "Together these used 14 vCPU-hours.", "These runs were for 3 cuts of its faces together."]}}